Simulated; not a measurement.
{"formula": "ZnS", "space_group": "P6_3mc", "property": "the band gap in LAK, TASK, mTASK or HLE17, semilocal stand-ins for a hybrid", "method": {"name": "a meta-GGA made for gaps, starting from the crystal as relaxed in r²SCAN", "program": "VASP 6.6.1", "settings": {"functional": "HLE17"}, "run_in": "HLE17", "in_general": "Each meta-GGA is self-consistent on the ground state's structure and magnetic order, without spin–orbit coupling. In our tests against measured gaps, mean errors for s–p semiconductors and wide-gap insulators were: TASK +0.1 and −0.5 eV, mTASK +0.4 and +0.5, LAK −0.2 and −2.4, HLE17 −0.3 and −1.7, and r²SCAN −0.6 and −2.5. All were low for oxides with empty d shells, and TASK averaged −0.7 in oxides and fluorides. VASP gives the levels, and our own scripts find the band edges. Any check in GPAW calls Libxc through a wrapper of our own for LAK and HLE17, and makes some of its PAW files afresh.", "caveats": ["HLE17's authors scaled its exchange and correlation empirically, partly to match semiconductors' measured band gaps, and this crystal may have been among those used."]}, "structure": {"cell": {"a": 3.806, "c": 6.245}, "sites": [["Zn", "2b", "1/3", "2/3", 0], ["S", "2b", "1/3", "2/3", 0.3743]], "relaxed_in": "r²SCAN", "starting_structure": "a measured one from the Crystallography Open Database"}, "values": {"band_gap_in_HLE17_in_eV": 3.3, "excess_of_the_least_direct_gap_over_the_band_gap_in_HLE17_in_eV": 0}, "notes_on_the_results": {"notes": ["Band gap in HLE17, by VASP, on the structure that r²SCAN gave: 3.30 eV, direct, at Γ.", "Band gap in r²SCAN itself, by our DFT code in the ground state: 2.78 eV, direct, at Γ."]}, "run_times": {"this_calculation": ["VASP, HLE17 ground state and band-edge search (4 atoms, 144 k-points): 56 s on 16 vCPUs (AMD EPYC)."]}}